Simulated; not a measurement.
{"formula": "NiAgSb2", "space_group": "P-3m1", "property": "relaxed structure and formation energy", "method": {"name": "r²SCAN", "program": "our DFT code", "known_error": "On compounds other than oxides and halides in our tests, it missed measured formation enthalpies by 0.06 eV per atom and volumes by 1.6% on average. Its competing phases and elements may have used any of our builds. Put on one zero, their energies agreed within 0.13 meV per atom in nine of ten, but about one magnetic run in fifty ended in another state."}, "notes": ["A learned potential took the relaxation's first steps, and DFT finished it. No distortion of lower symmetry was looked for, except any that an order of spins or orbitals brings, so the crystal may be unstable against one.", "The values with spin–orbit coupling rest on a further run, with no atom moved. All the others leave it out.", "The hull is built from a list of measured and predicted phases of these elements, in the same method. Most of those were relaxed by a learned potential and then loosely by DFT, which in a few left the potential's cell as it was.", "In our tests the cohesive energies of 22 transition metals missed by 0.4 eV per atom on average, and a compound carries its elements' errors in proportion.", "The states at the Fermi level are averaged over about 0.1 eV.", "The formation energy is relative to ferromagnetic fcc Ni, fcc Ag and rhombohedral Sb.", "Our list of phases has no other structure of this formula, so none was compared."], "structure": {"cell": {"a": 4.131, "c": 5.569}, "sites": [["Ni", "1a", 0, 0, 0], ["Ag", "1b", 0, 0, 0.5], ["Sb", "2d", "1/3", "2/3", 0.195]], "relaxed_in": "r²SCAN", "before_relaxation": {"source": "a calculated one, made by putting other elements into a structure from the Materials Project or the Crystallography Open Database and relaxing it with the learned potential PET-OMat", "space_group": "P-3m1", "cell": {"a": 4.187, "c": 5.504}, "sites": [["Ni", "1a", 0, 0, 0], ["Ag", "1b", 0, 0, 0.5], ["Sb", "2d", "1/3", "2/3", 0.1992]]}}, "values": {"formation_energy_eV_per_atom": -0.103, "energy_above_hull_meV_per_atom": 42, "cohesive_energy_eV_per_atom": 3.26, "band_gap_eV": 0.0, "states_at_fermi_level_per_eV_per_atom": 0.32, "unenhanced_sommerfeld_coefficient_mJ_per_K2_per_mol_of_atoms": 0.77, "density_g_per_cm3": 8.27, "volume_Å3_per_atom": 20.58, "magnetic_order": "none", "formation_energy_with_spin_orbit_eV_per_atom": -0.1, "band_gap_with_spin_orbit_eV": 0.0, "states_at_fermi_level_with_spin_orbit_per_eV_per_atom": 0.32, "dimensions_of_bonding": 3, "is_polar": false, "nearest_neighbours_Å": {"Ni–Sb": 2.62, "Ni–Ag": 2.78}, "neighbours": {"Ni": "6 Sb at 2.62 Å and 2 Ag at 2.78 Å", "Ag": "2 Ni at 2.78 Å and 6 Sb at 2.93 Å", "Sb": "3 Ni at 2.62 Å, 3 Ag at 2.93 Å and 3 Sb at 3.23 Å"}, "lowest_mixture_of_other_formulas": [{"formula": "NiSb2", "space_group": "Pnnm", "share_of_atoms": 0.75, "formation_energy_eV_per_atom": -0.193, "structure_is_from": "the Materials Project"}, {"formula": "Ag", "share_of_atoms": 0.25}], "energy_above_that_mixture_meV_per_atom": 42}, "repeats": [{"of": "relaxation and ground state", "report": ["VASP relaxed NiAgSb₂ again in r²SCAN, from our DFT code's structure but with its own starting spins, with VASP's own PAW files and energies of the elements. Our DFT code's values are in brackets.", "It has space group P-3m1, with a = 4.134 Å (4.131 Å), c = 5.571 Å (5.569 Å), and no atom shifted by more than 0.002 Å within the cell.", "Formation energy: −0.098 eV per atom (−0.103).", "Volume: 20.62 Å³ per atom (20.58).", "Gap: 0.00 eV (0.00)."], "run_times": {"this_calculation": ["The learned potential PET-OMat, finite-difference Hessian to precondition DFT's relaxation, 2 runs (4 atoms): 8 s each on 4 vCPUs (Intel Xeon)."]}}], "notes_on_the_results": {"notes": ["The relaxed crystal is itself among the listed phases, one built by analogy.", "No lower state came from starting with parallel or opposed spins."]}, "run_times": {"relaxation_and_ground_state": ["The learned potential PET-OMat, first guess at the structure, which DFT may not use (4 atoms): 7 s on 4 vCPUs (AMD EPYC).", "Our DFT code, r²SCAN single point, 8 runs: from 6 s (4 atoms, 144 k-points, spin-polarised) to 14 s (8 atoms, 243 k-points, spin-polarised, light settings) on 4 vCPUs (AMD EPYC), summing to 65 s.", "Our DFT code, r²SCAN single point, 2 runs (8 atoms, 288 k-points, spin-polarised, light settings): 8 to 12 s each on 16 vCPUs (AMD EPYC).", "Our DFT code, r²SCAN relaxation (4 atoms, 525 k-points, 6 steps): 13 s on 4 vCPUs (AMD EPYC).", "Our DFT code, r²SCAN relaxation (4 atoms, 3,072 k-points, 6 steps): 12 s on 16 vCPUs (AMD EPYC).", "Our DFT code, r²SCAN single point with band energies (4 atoms, 700 k-points, bands at 304 k-points): 12 s on 4 vCPUs (AMD EPYC).", "Our DFT code, r²SCAN single point with density of states (4 atoms, 2,112 k-points): 17 s on 4 vCPUs (AMD EPYC).", "Our DFT code, r²SCAN+SOC single point with density of states (4 atoms, 2,112 k-points): 22 s on 16 vCPUs (AMD EPYC).", "Together these used 22 vCPU-minutes."]}}